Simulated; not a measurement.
{"formula": "Y6AlSi2", "space_group": "Immm", "property": "magnetic ground state among collinear orders", "method": {"name": "r²SCAN", "program": "dft", "known_error": "On metals with no moment on V to Ni or in an f shell in our tests, it told rightly whether a magnet has a net moment or is an antiferromagnet in 4 of 7, gave moments to 7 of 18 that have no magnetic order, and made weak magnets' moments several times too large. Its competing phases and elements may have used any of our builds. Put on one zero, their energies agreed within 0.13 meV per atom in nine of ten, but about one magnetic run in fifty ended in another state."}, "notes": ["The moments are spins alone, and a site's is that within a sphere whose radius is about 0.4 of its atom's shortest bond.", "A label such as Y3 counts that element's sites, in the structure's order.", "This is the lowest state found from eight collinear starts."], "caution": "Some of these results are doubtful; see the notes after them.", "values": {"magnetic_order": "ferromagnetic", "kind_of_order_is_decided_in_this_method": false, "net_moment_μB_per_formula_unit": 0.29, "magnetisation_T": 0.014, "site_moments_μB": {"Y3": 0.04}, "spin_polarisation_at_fermi_level_percent": -4}, "structure": {"cell": {"a": 9.509, "b": 9.657, "c": 10.226}, "sites": [["Y", "8l", 0, 0.1985, 0.2424], ["Y", "8m", 0.2959, 0, 0.3222], ["Y", "8n", 0.2715, 0.1804, 0], ["Al", "2a", 0, 0, 0], ["Al", "2c", 0.5, 0.5, 0], ["Si", "4g", 0, 0.3657, 0], ["Si", "4j", 0.5, 0, 0.1161]], "relaxed_in": "r²SCAN", "starting_structure": "a calculated one from the Alexandria database"}, "ground_state": {"method": "r²SCAN", "program": "dft", "energy_above_hull_meV_per_atom": 6}, "notes_on_the_results": {"notes": ["Its moments are too faint for the states to be ranked, so the kind of order isn't decided.", "The polarisation is averaged over about 0.1 eV, and is negative since it favours the minority spin.", "DFT often gives a metal weak moments that the real one lacks, so this one's may not be real."]}}